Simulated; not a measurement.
{"formula": "PdPS", "space_group": "Pbcn", "property": "lattice thermal conductivity", "of": {"temperature_K": 300}, "method": {"name": "the phonons' Boltzmann equation with three-phonon, four-phonon and isotope scattering, and wave-like tunnelling between branches, on forces from r²SCAN+rVV10", "program": "The DFT code, phono3py 4.13 and FourPhonon 1.3, with our own scripts for the force constants", "known_error": "In our test of r²SCAN+rVV10 near 300 K on 14 crystals of layers or chains, and none of molecules, it was typically a factor of 1.4 from the measured value, and mostly too high."}, "notes": ["The crystal is taken as perfectly ordered, and any mixing of its elements on one kind of site, as in a solid solution, would usually lower the conductivity, and greatly if their masses differ widely.", "The conductivity is a mean over directions, for the perfect lattice as it is at 0 K, whether or not that survives to this temperature.", "The force constants were fitted to the forces in 58 randomly displaced supercells, with Born charges found by perturbation theory with r²SCAN.", "Across weak bonds the value is the least sure: in three layered crystals, other random supercells moved it by 11 to 24%, and the ratio of the best direction to the worst by up to 37%.", "The strongest bonds set the cubic forces' share, which says little of a loosely held atom.", "The carriers' medians are weighted by the heat that each mode carries, and that of the free path needn't be the product of the other two. These medians follow whichever modes still carry the heat, so more scattering can raise them.", "The carriers' speed along a direction is only its part that way, and the figures that name no direction are of the mean.", "Branches are counted from the lowest at each wavevector.", "The phonons' mesh has 243 wavevectors, and a listed mode's share of the heat is that of all its equivalent wavevectors together. The modes nearest Γ also stand for the longer waves that the mesh misses, so their shares, and those of the lowest frequencies, depend on the mesh.", "The grains' walls are taken to scatter every phonon. The values by axis within one grain have the bulk crystal's tunnelling.", "Wavevectors q are in the reciprocal axes of the conventional cell."], "caution": "The crystal's structure or ground state is in some doubt; see the notes after the results.", "values": {"conductivity_W_per_m_K": 22, "conductivity_by_axis_W_per_m_K": {"a": 3.6, "b": 28, "c": 35}, "isotopically_pure_conductivity_W_per_m_K": 23, "conductivity_in_100_nm_grains_W_per_m_K": 9.4, "conductivity_by_axis_within_one_100_nm_grain_W_per_m_K": {"a": 1.2, "b": 12, "c": 15}, "frequency_below_which_heat_is_carried_in_100_nm_grains_cm-1": {"50%": 80, "90%": 156}, "percent_of_heat_by_the_lowest_three_branches_in_100_nm_grains": 30, "lattice_thermal_diffusivity_mm2_per_s": 12, "isochoric_heat_capacity_MJ_per_m3_K": 1.95, "heat_carriers": {"median_free_path_nm": 180, "median_speed_km_per_s": 3.3, "median_lifetime_ps": 46, "percent_of_heat_capacity_that_carries_half_the_heat": 1.1}, "heat_carriers_along_the_best_direction": {"median_speed_km_per_s": 2.9, "median_lifetime_ps": 45, "percent_of_heat_capacity_that_carries_half_the_heat": 0.73}, "heat_carriers_along_the_worst_direction": {"median_speed_km_per_s": 1.4, "median_lifetime_ps": 100, "percent_of_heat_capacity_that_carries_half_the_heat": 0.09}, "frequency_below_which_heat_is_carried_cm-1": {"50%": 54, "90%": 124}, "percent_of_heat_by_frequency_cm-1": {"0 to 40": 21, "40 to 60": 38, "60 to 80": 14, "80 to 100": 8, "100 to 120": 7, "120 to 140": 6, "140 to 160": 3, "over 160": 4}, "percent_of_heat_by_branch": {"1": 16, "2": 13, "3": 13, "4": 11, "5": 15, "6": 6, "7 to 72": 26}, "modes_that_carry_the_most_heat": [{"branch": 5, "at": "q = (1/3, 0, 1/9)", "equivalent_wavevectors": 4, "frequency_cm-1": 48, "speed_km_per_s": 6.7, "lifetime_ps": 76, "percent_of_heat": 4.2}, {"branch": 5, "at": "q = (1/3, 1/9, 0)", "equivalent_wavevectors": 4, "frequency_cm-1": 45, "speed_km_per_s": 5.8, "lifetime_ps": 72, "percent_of_heat": 3.1}, {"branch": 5, "at": "q = (1/3, 1/9, 1/9)", "equivalent_wavevectors": 8, "frequency_cm-1": 60, "speed_km_per_s": 5.4, "lifetime_ps": 46, "percent_of_heat": 2.8}, {"branch": 2, "at": "q = (1/3, 1/9, 0)", "equivalent_wavevectors": 4, "frequency_cm-1": 27, "speed_km_per_s": 3.7, "lifetime_ps": 140, "percent_of_heat": 2.4}, {"branch": 2, "at": "q = (1/3, 0, 1/9)", "equivalent_wavevectors": 4, "frequency_cm-1": 28, "speed_km_per_s": 3.6, "lifetime_ps": 140, "percent_of_heat": 2.3}, {"branch": 3, "at": "q = (1/3, 1/9, 1/9)", "equivalent_wavevectors": 8, "frequency_cm-1": 42, "speed_km_per_s": 3.7, "lifetime_ps": 76, "percent_of_heat": 2.2}, {"branch": 4, "at": "q = (0, 1/9, 0)", "equivalent_wavevectors": 2, "frequency_cm-1": 44, "speed_km_per_s": 6.4, "lifetime_ps": 85, "percent_of_heat": 2.0}, {"branch": 2, "at": "q = (0, 1/9, 1/9)", "equivalent_wavevectors": 4, "frequency_cm-1": 41, "speed_km_per_s": 4.4, "lifetime_ps": 100, "percent_of_heat": 2.0}], "heat_capacity_weighted_anharmonic_linewidth_percent_of_frequency": 0.56, "cubic_forces_at_classical_thermal_displacements_percent_of_harmonic": 14, "four_phonon_percent_of_heat_carrying_phonons_scattering": 6, "tunnelling_percent_of_conductivity": 0}, "structure": {"cell": {"a": 13.397, "b": 5.686, "c": 5.705}, "sites": [["Pd", "8d", 0.1128, 0.2468, 0.1588], ["P", "8d", 0.0815, 0.1305, 0.7811], ["S", "8d", 0.1525, 0.364, 0.5455]], "relaxed_in": "r²SCAN+rVV10", "starting_structure": "a calculated one from the Materials Project"}, "ground_state": {"method": "r²SCAN+rVV10", "program": "dft", "energy_above_hull_meV_per_atom": 0, "magnetic_order": "none"}, "notes_on_the_results": {"notes": ["The conductivity would be 8% higher without four-phonon scattering, and 3% lower in the relaxation-time approximation.", "Our own correction for the longest sound waves, which phono3py's mesh samples poorly, gives 12% of the conductivity.", "By the fitted force constants, the lowest optical mode at Γ is 18 cm⁻¹, moving the atoms mostly along c, with 64% of its kinetic energy on Pd, 18% on S and 18% on P; and the lowest mode of the waves that double the cell, at q = (1/2, 0, 0), is 13 cm⁻¹, moving the atoms mostly along c, with 63% of its kinetic energy on Pd, 19% on S and 18% on P. Under 40 cm⁻¹ the fit can be off by tens of cm⁻¹, and can hide a weak instability.", "A separate calculation of its harmonic spectrum, by frozen waves, found no imaginary mode at its own wavevectors.", "The remaining notes are on the crystal's structure and ground state.", "Learned potentials relaxed some other structures of this formula and put them higher, and DFT didn't calculate them, so one may still be lower.", "At its size, the gap in r²SCAN+rVV10 is typically 20 to 40% too narrow, by our tests, and can be under half the real one."]}, "run_times": {"this_property": ["Drawing of randomly displaced supercells: 2 s on 4 vCPUs (AMD EPYC).", "r²SCAN+rVV10 single point, 62 runs: from 16 s (120 atoms, 2 k-points) to 71 s (120 atoms, 2×2×2 k-mesh) on 16 vCPUs (AMD EPYC), summing to 35 min.", "r²SCAN DFPT permittivity and Born charges with their ground state (24 atoms, 60 k-points, further k-points of its own for the field's response): 7.1 min on 4 vCPUs (Intel Xeon Platinum 8375C).", "phono3py and FourPhonon, phonon Boltzmann transport with three-phonon scattering and randomly sampled four-phonon processes, after a fit of force constants to given forces (24 atoms, 243 three-phonon q-points): 7.0 min on 16 vCPUs (AMD EPYC).", "Together these used 12 vCPU-hours."]}}